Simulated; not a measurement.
{"material": "amorphous SiO₂/largely crystalline HfO₂ with an oxide layer of 50% Dy and 50% Ga", "family": "dipole layers between amorphous silica and largely crystalline hafnia", "design": {"dopant": "Ga", "codopant": "Dy", "share": 50}, "added_cations_1e14_per_cm2": {"Dy": 3.63, "Ga": 3.63}, "method": "Learned potentials made this structure. NEP89 quenched the two films, and PET-MAD relaxed them, and then, with every mass set to 25 u, melted the middle of the stack at 5000 K, held it at 3200 K for 4.5 ps, cooled it to 1400 K in 9 ps and then to 100 K, and relaxed it. r²SCAN in our DFT code at 500 eV (PAW, Γ point, dipole correction) then relaxed it for up to 12 steps, towards 0.12 eV/Å. Atoms tagged 0 stayed where the potentials put them, and those tagged 2 moved as one body. The undoped stacks' and crystalline oxides' values were calculated beforehand in our DFT code, with the same PAW files. A threshold shift is the vacuum step of a blank, which is the same stack with a layer of HfO₂, less this stack's. The learned potential is poor for open 4f shells, so it melted Y in place of Dy, and only the DFT relaxation tells the two apart. There Dy is trivalent, with its 4f electrons held in the core, so their levels are left out of the gap.", "check_against_measurements": "This method missed its check: for six elements, differences between mean shifts were 0.32 V off, where 0.25 was allowed and predicting no change gives 0.44. That supports a large change's direction, and not its size. The other quantities are unchecked. Measured with Dy alone, in other stacks: about −0.25 V from a 1 nm cap, of which an unknown share reached the interface (Van Elshocht et al., Journal of Vacuum Science and Technology B 27, 209, 2009). No measured shift was compared for Ga.", "limits": "There is no silicon channel, gate metal or fixed charge, and the layer was put at the interface by hand. The potentials have no explicit long-range electrostatics. PET-MAD's energies favour large dipoles more than r²SCAN's do, so it probably exaggerates differences between layers. The slab's free faces can set its gap. The melt's height is fixed by an assumed volume for each oxide, which the added thickness mostly repeats.", "note": "This is one small glass. Its step scatters from glass to glass by 0.6 to 1.2 V, depending on the layer, so only the mean of many is a prediction. A state's shares are as our DFT code divides it among the atoms, and another division would give other shares.", "caution": "Some of these results are doubtful; see the notes after them.", "zero_of_the_shifts": "The blank only adds HfO₂ to HfO₂, which should shift nothing, yet its vacuum step lies 0.26 ± 0.05 V from that of the stack with no layer, for an unknown cause. So the zero of these shifts is unsure by about that much, and those from the blank were mostly more negative than the measured ones. This layer's mean shift is negative from the blank and positive from the stack with no layer, so the calculation doesn't show which way it moves a threshold.", "threshold_shift_of_all_cells_V": {"mean": -0.204, "standard_error": 0.069, "cells": 127, "mean_from_the_stack_with_no_layer": 0.061}, "r2SCAN": {"vacuum_step_hafnia_less_silica_eV": -1.348, "slab_gap_eV": 4.118, "highest_filled_state_shares": {"O": 0.96, "Si": 0.0, "Hf": 0.03, "Ga": 0.01, "Dy": 0.0}, "lowest_empty_state_shares": {"O": 0.38, "Si": 0.0, "Hf": 0.62, "Ga": 0.0, "Dy": 0.0}, "threshold_shift_V": -0.212, "largest_force_left_eV_per_angstrom": 0.113, "dopants": {"Dy": {"effective_coordination_number": 5.32, "oxygen_bond_angstrom": 2.27, "share_of_its_oxygens_on_Si": 0.42, "share_of_its_oxygens_on_Hf": 0.63}, "Ga": {"effective_coordination_number": 4.88, "oxygen_bond_angstrom": 1.941, "share_of_its_oxygens_on_Si": 0.35, "share_of_its_oxygens_on_Hf": 0.65}}, "Si_O_Si_bridges": 42, "oxygens_on_one_Si": 12, "O_O_bonds": 0}, "structure_from_the_learned_potentials": {"cell_angstrom": [10.5, 10.5, 28.0], "elements": "O O Si O O O O Si Si O O Si O O O Si O O Si Si Si O O Si O O O Si O O Si Si O O O O O Si Si O O O Si Si O O Si O O Si O O O O O O O O O Si O Si Si O O O O Si Si O O Si O Hf O Hf O Hf Hf O O Hf Hf O O O O Hf O O O O O O O Hf O Hf O Hf O Hf O O Hf O O Hf O O O Hf O Hf O O O O O Hf O O O Hf O O O O Hf Hf O Hf Hf Hf O O O Hf O O O O O Hf O O O O O O Ga O Dy O Ga Ga O Ga Dy Dy O O O Dy", "tags": "01110100010100111001001000001100110001001010111011101010000110101111011111221112112122221122211211111212211122222222111112111212122112122221122211111111111111111111", "positions_angstrom": [[2.293, 9.936, 7.016], [7.692, 0.619, 9.976], [4.976, 7.755, 11.453], [2.92, 4.862, 10.979], [10.026, 10.475, 7.221], [8.506, 8.117, 12.551], [7.614, 9.796, 5.912], [3.198, 8.731, 6.421], [0.568, 2.601, 8.489], [4.563, 2.347, 12.078], [9.346, 1.275, 5.124], [3.878, 1.458, 10.933], [1.461, 1.271, 8.496], [9.196, 4.045, 5.255], [3.88, 4.492, 13.489], [6.483, 5.988, 9.61], [6.383, 8.736, 11.281], [6.15, 9.936, 8.068], [1.002, 10.329, 7.915], [7.576, 4.186, 11.726], [3.392, 6.002, 7.298], [3.493, 7.612, 7.574], [8.721, 5.027, 12.459], [0.441, 7.893, 5.621], [5.853, 1.203, 6.106], [0.282, 7.858, 7.263], [1.754, 5.787, 7.364], [6.083, 5.442, 6.563], [7.747, 6.873, 10.074], [4.973, 0.444, 10.293], [0.398, 6.431, 8.073], [9.341, 2.633, 6.045], [6.891, 4.56, 10.262], [3.522, 2.573, 9.803], [2.081, 8.043, 5.349], [0.166, 2.857, 6.947], [4.703, 9.292, 5.94], [2.969, 4.058, 9.536], [6.062, 10.117, 6.451], [10.09, 9.16, 5.04], [1.236, 4.174, 13.011], [6.029, 2.026, 8.567], [2.562, 4.998, 12.578], [9.2, 10.286, 5.816], [1.009, 9.425, 9.239], [1.405, 3.853, 9.093], [1.829, 7.38, 14.398], [9.614, 5.577, 7.477], [9.897, 0.833, 11.632], [5.06, 3.34, 13.224], [9.761, 2.336, 9.453], [6.267, 6.156, 8.006], [5.221, 7.334, 13.002], [4.55, 5.86, 6.096], [2.562, 0.731, 11.601], [10.116, 6.56, 5.109], [7.469, 5.895, 5.79], [5.995, 3.833, 6.567], [8.076, 2.392, 7.024], [6.225, 0.578, 9.265], [3.602, 8.501, 11.175], [9.087, 5.544, 5.901], [8.865, 1.584, 10.599], [3.85, 4.76, 8.267], [9.118, 8.898, 10.203], [0.673, 8.801, 11.719], [5.164, 6.577, 10.352], [0.19, 8.454, 10.193], [6.465, 2.39, 7.049], [8.104, 2.671, 11.518], [0.389, 6.896, 9.635], [7.929, 8.14, 11.036], [4.702, 10.113, 13.516], [8.112, 1.132, 18.923], [4.708, 0.447, 20.951], [8.2, 1.709, 22.53], [4.305, 1.89, 17.0], [1.232, 5.49, 18.816], [4.402, 0.849, 15.132], [6.446, 2.86, 22.958], [3.079, 4.428, 19.303], [4.629, 5.697, 18.662], [9.946, 4.294, 21.427], [10.042, 9.766, 19.349], [4.707, 5.697, 20.945], [9.953, 0.418, 22.904], [1.196, 0.452, 20.946], [4.702, 6.956, 22.527], [2.664, 1.856, 18.868], [7.814, 7.307, 17.886], [9.955, 8.11, 22.957], [8.203, 8.425, 21.143], [4.705, 8.424, 21.138], [6.269, 1.715, 19.186], [4.247, 4.721, 16.961], [4.701, 1.709, 22.53], [6.488, 4.911, 19.098], [6.589, 8.742, 16.974], [9.954, 4.442, 19.314], [8.383, 5.509, 18.498], [5.339, 2.554, 14.566], [1.197, 1.709, 22.528], [1.993, 8.958, 13.963], [1.197, 3.176, 21.137], [1.199, 6.96, 22.523], [8.3, 1.912, 17.062], [7.664, 9.797, 18.427], [10.105, 2.929, 17.047], [6.456, 0.418, 22.901], [4.7, 3.171, 21.135], [2.949, 5.667, 22.889], [9.953, 9.546, 21.43], [8.196, 5.702, 20.946], [2.948, 4.29, 21.424], [8.197, 3.175, 21.139], [1.191, 5.7, 20.943], [8.986, 4.69, 16.751], [1.051, 9.15, 17.295], [8.686, 9.22, 16.151], [6.359, 9.09, 13.694], [2.74, 6.872, 18.661], [2.95, 8.107, 22.955], [2.858, 9.783, 19.241], [4.506, 0.897, 18.791], [10.265, 6.77, 18.342], [6.45, 5.667, 22.903], [10.091, 1.873, 18.899], [6.45, 8.108, 22.96], [3.189, 8.546, 17.562], [6.456, 9.542, 21.432], [8.208, 0.451, 20.948], [1.126, 0.487, 18.692], [9.578, 8.583, 17.799], [6.448, 4.294, 21.429], [7.86, 10.418, 13.336], [9.948, 2.861, 22.957], [2.95, 0.418, 22.897], [8.202, 6.957, 22.531], [2.949, 2.858, 22.955], [4.996, 7.258, 17.372], [0.72, 1.147, 16.735], [1.202, 8.426, 21.133], [9.946, 5.668, 22.899], [2.953, 9.542, 21.43], [2.879, 7.235, 15.666], [6.278, 10.311, 15.569], [9.994, 2.827, 14.897], [6.385, 7.694, 15.208], [10.455, 0.073, 14.192], [6.341, 4.21, 12.804], [1.474, 10.433, 15.43], [2.461, 6.525, 13.121], [0.862, 1.962, 13.204], [1.393, 4.043, 17.312], [3.126, 3.27, 17.586], [2.474, 9.442, 12.208], [3.172, 10.012, 16.167], [9.571, 9.736, 12.714], [8.481, 0.697, 15.25], [4.731, 6.239, 15.166], [2.476, 1.329, 14.46], [5.012, 9.644, 17.975], [0.378, 6.81, 14.721], [9.784, 5.007, 14.313]]}, "structure_after_r2SCAN": {"cell_angstrom": [10.5, 10.5, 28.0], "elements": "O O Si O O O O Si Si O O Si O O O Si O O Si Si Si O O Si O O O Si O O Si Si O O O O O Si Si O O O Si Si O O Si O O Si O O O O O O O O O Si O Si Si O O O O Si Si O O Si O Hf O Hf O Hf Hf O O Hf Hf O O O O Hf O O O O O O O Hf O Hf O Hf O Hf O O Hf O O Hf O O O Hf O Hf O O O O O Hf O O O Hf O O O O Hf Hf O Hf Hf Hf O O O Hf O O O O O Hf O O O O O O Ga O Dy O Ga Ga O Ga Dy Dy O O O Dy", "tags": "01110100010100111001001000001100110001001010111011101010000110101111011111221112112122221122211211111212211122222222111112111212122112122221122211111111111111111111", "positions_angstrom": [[2.293, 9.936, 7.016], [7.752, 0.603, 9.914], [5.059, 7.679, 11.311], [3.033, 4.791, 10.904], [10.026, 10.475, 7.221], [8.554, 8.06, 12.426], [7.614, 9.796, 5.912], [3.198, 8.731, 6.421], [0.568, 2.601, 8.489], [4.57, 2.373, 11.932], [9.346, 1.275, 5.124], [3.918, 1.42, 10.814], [1.461, 1.271, 8.496], [9.196, 4.045, 5.255], [3.995, 4.448, 13.4], [6.61, 5.901, 9.561], [6.46, 8.661, 11.088], [6.15, 9.936, 8.068], [1.002, 10.329, 7.915], [7.707, 4.147, 11.63], [3.392, 6.002, 7.298], [3.493, 7.612, 7.574], [8.848, 4.982, 12.357], [0.441, 7.893, 5.621], [5.853, 1.203, 6.106], [0.282, 7.858, 7.263], [1.754, 5.787, 7.364], [6.083, 5.442, 6.563], [7.876, 6.812, 9.958], [5.035, 0.398, 10.265], [0.398, 6.431, 8.073], [9.341, 2.633, 6.045], [7.104, 4.467, 10.118], [3.531, 2.499, 9.667], [2.081, 8.043, 5.349], [0.166, 2.857, 6.947], [4.703, 9.292, 5.94], [2.996, 4.001, 9.477], [6.062, 10.117, 6.451], [10.09, 9.16, 5.04], [1.37, 4.099, 12.909], [6.029, 2.026, 8.567], [2.68, 4.934, 12.482], [9.2, 10.286, 5.816], [1.089, 9.394, 9.208], [1.416, 3.84, 9.094], [2.037, 7.292, 14.265], [9.614, 5.577, 7.477], [10.037, 0.802, 11.463], [5.179, 3.329, 13.043], [9.74, 2.392, 9.415], [6.267, 6.156, 8.006], [5.3, 7.296, 12.858], [4.55, 5.86, 6.096], [2.627, 0.657, 11.467], [10.116, 6.56, 5.109], [7.469, 5.895, 5.79], [5.995, 3.833, 6.567], [8.076, 2.392, 7.024], [6.274, 0.574, 9.244], [3.674, 8.387, 10.987], [9.087, 5.544, 5.901], [8.917, 1.559, 10.554], [3.85, 4.76, 8.267], [9.208, 8.881, 10.114], [0.775, 8.751, 11.664], [5.291, 6.414, 10.34], [0.276, 8.421, 10.15], [6.465, 2.39, 7.049], [8.15, 2.594, 11.537], [0.439, 6.858, 9.633], [8.019, 8.087, 10.9], [4.837, 10.015, 13.206], [8.391, 1.018, 18.585], [5.062, 0.209, 20.52], [8.554, 1.471, 22.099], [4.644, 1.81, 16.664], [1.585, 5.382, 18.4], [4.612, 0.767, 14.799], [6.8, 2.622, 22.528], [3.42, 4.259, 18.883], [4.981, 5.54, 18.269], [10.3, 4.057, 20.997], [10.434, 9.501, 18.935], [5.062, 5.459, 20.515], [10.307, 0.18, 22.473], [1.551, 0.214, 20.516], [5.056, 6.718, 22.096], [2.968, 1.702, 18.498], [8.172, 7.183, 17.434], [10.31, 7.872, 22.526], [8.558, 8.187, 20.713], [5.059, 8.186, 20.708], [6.554, 1.598, 18.841], [4.585, 4.599, 16.572], [5.055, 1.471, 22.099], [6.844, 4.773, 18.676], [6.932, 8.659, 16.628], [10.307, 4.226, 18.828], [8.729, 5.414, 18.126], [5.619, 2.469, 14.29], [1.552, 1.472, 22.098], [2.17, 8.874, 13.828], [1.551, 2.938, 20.706], [1.554, 6.722, 22.093], [8.583, 1.882, 16.791], [8.002, 9.666, 18.107], [10.415, 2.826, 16.832], [6.811, 0.181, 22.471], [5.054, 2.933, 20.704], [3.304, 5.429, 22.458], [10.307, 9.309, 21.0], [8.55, 5.464, 20.516], [3.303, 4.052, 20.994], [8.552, 2.937, 20.708], [1.546, 5.462, 20.513], [9.279, 4.605, 16.387], [1.338, 9.048, 16.779], [8.924, 9.233, 15.798], [6.565, 9.041, 13.438], [3.095, 6.732, 18.304], [3.304, 7.869, 22.524], [3.164, 9.605, 18.85], [4.814, 0.759, 18.415], [10.592, 6.646, 18.021], [6.805, 5.429, 22.472], [10.391, 1.672, 18.628], [6.804, 7.871, 22.53], [3.589, 8.403, 17.204], [6.81, 9.304, 21.002], [8.562, 0.214, 20.518], [1.446, 0.333, 18.332], [9.912, 8.442, 17.343], [6.803, 4.056, 20.999], [8.01, 10.414, 13.03], [10.302, 2.623, 22.526], [3.304, 0.18, 22.467], [8.556, 6.719, 22.1], [3.303, 2.621, 22.524], [5.356, 7.124, 17.026], [1.024, 1.102, 16.449], [1.557, 8.189, 20.702], [10.301, 5.43, 22.468], [3.308, 9.305, 20.999], [3.212, 7.132, 15.405], [6.486, 10.232, 15.242], [10.182, 2.712, 14.657], [6.727, 7.609, 14.883], [10.631, 0.02, 13.98], [6.391, 4.287, 12.602], [1.706, 10.288, 15.2], [2.531, 6.476, 12.923], [1.029, 1.871, 13.008], [1.732, 3.95, 16.886], [3.437, 3.144, 17.202], [2.668, 9.385, 12.094], [3.5, 9.961, 15.941], [9.719, 9.686, 12.54], [8.665, 0.748, 14.929], [5.083, 6.137, 14.869], [2.68, 1.219, 14.215], [5.372, 9.492, 17.687], [0.618, 6.731, 14.72], [10.018, 4.916, 14.162]]}, "notes_on_the_results": {"known_limit": "Where our DFT code holds a lanthanide's 4f shell in the core, it uses pslibrary's PAW files with an added f projector. That projector was set by agreement with VASP, so a repeat in VASP isn't wholly independent. "}, "run_times": ["melt and quench of 2 cells with the learned potential PET-MAD, 64 runs (164 atoms): 2,379 to 7,115 s each on 4 vCPUs (AMD EPYC, Intel Xeon).", "r²SCAN relaxation in our DFT code, 128 runs (164 atoms): 133 to 1,207 s each on 16 vCPUs (AMD EPYC, Intel Xeon).", "HSE06 single point in our DFT code, 4 runs (164 atoms): 446 to 975 s each on 16 vCPUs (AMD EPYC, Intel Xeon)."]}